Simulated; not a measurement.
{"formula": "As2Te3", "space_group": "R-3m", "property": "phonon spectrum", "method": {"name": "harmonic phonons by finite displacements in r²SCAN+rVV10", "program": "Our DFT code for the forces and phonopy 4.13 for the interpolation, with our own scripts for the force constants and sums", "known_error": "In our tests of r²SCAN, 11 of 136 crystals with a measured structure had an imaginary mode, and in 7 crystals whose lowest mode was at 20i to 73i cm⁻¹, VASP's lay within 9 cm⁻¹ of it."}, "notes": ["The force constants are from frozen waves at 8 distinct wavevectors, on a superlattice that is at least 16 Å across.", "The LO–TO splitting is from Born charges and ε∞ found by perturbation theory in our DFT code with r²SCAN.", "The zone's boundary is listed only where a wave doubles the cell.", "The dispersion's lines are in the reciprocal axes of the conventional cell, and run from Γ up to the wave that doubles the primitive cell. A point with * is interpolated, which is least sure for the lowest branches, and can make a real mode imaginary. At ζ = 0 the longitudinal modes have their shift for that direction. A mode with * that lies below the lowest calculated one may be the interpolation's own error.", "A negative frequency is an imaginary one.", "Wavevectors q are in the reciprocal axes of the conventional cell.", "The values leave out spin–orbit coupling.", "The remaining notes are on the crystal's structure and ground state.", "A real form can lie above another if it is made at high pressure or temperature. DFT can also misrank two forms, as r²SCAN puts rutile above anatase, and hcp Co above bcc."], "caution": "Some of these results are doubtful; see the notes after them.", "values": {"has_imaginary_modes": true, "most_imaginary_frequency_cm-1": -25, "most_imaginary_at": "q = (1/2, 0, 1/2)", "highest_frequency_cm-1": 207, "optical_frequencies_at_gamma_cm-1": [-22, -22, 55, 55, 79, 109, 109, 120, 133, 133, 179, 206], "frequencies_at_zone_boundary_cm-1": {"q = (1/2, 0, 1/2)": [-25, 31, 66, 76, 78, 78, 86, 91, 108, 111, 118, 120, 122, 143, 190], "q = (0, 1/2, 1)": [-24, 49, 71, 72, 73, 79, 84, 95, 109, 112, 114, 120, 124, 150, 191], "q = (0, 0, 3/2)": [10, 10, 25, 53, 53, 72, 73, 73, 110, 110, 125, 130, 130, 194, 207]}, "dispersion_cm-1": {"(ζ, 0, 0)": {"ζ = 0": [-22, 0, 0, 0, 55, 55, 79, 109, 109, 120, 133, 133, 151, 179, 206], "ζ = 3/8*": [40, 47, 58, 65, 67, 73, 81, 91, 102, 107, 115, 119, 127, 151, 188], "ζ = 1/2*": [-24, 37, 67, 75, 75, 80, 86, 93, 107, 111, 118, 119, 123, 145, 191], "ζ = 3/4": [21, 23, 47, 53, 64, 68, 75, 81, 107, 111, 124, 125, 151, 163, 184], "ζ = 9/8*": [10, 21, 40, 52, 63, 65, 71, 91, 109, 112, 128, 129, 149, 183, 198], "ζ = 3/2": [-24, 49, 71, 72, 73, 79, 84, 95, 109, 112, 114, 120, 124, 150, 191]}, "(ζ, ζ, 0)": {"ζ = 0": [-22, 0, 0, 0, 55, 55, 79, 109, 109, 120, 133, 133, 151, 179, 206], "ζ = 1/6*": [-24, 41, 50, 66, 66, 76, 81, 84, 93, 109, 114, 122, 150, 160, 175], "ζ = 1/4": [-19, 14, 58, 76, 77, 81, 85, 91, 105, 116, 117, 120, 140, 145, 170], "ζ = 1/3*": [-30, 51, 53, 75, 80, 84, 85, 90, 94, 116, 117, 118, 151, 151, 167], "ζ = 1/2": [-24, 49, 71, 72, 73, 79, 84, 95, 109, 112, 114, 120, 124, 150, 191]}, "(0, 0, ζ)": {"ζ = 0": [-22, -22, 0, 0, 0, 55, 55, 79, 109, 109, 125, 133, 133, 189, 206], "ζ = 3/8*": [-6, -6, 9, 18, 18, 55, 55, 78, 110, 110, 125, 133, 133, 190, 206], "ζ = 3/4*": [4, 4, 17, 46, 46, 55, 55, 76, 110, 110, 125, 132, 132, 192, 206], "ζ = 9/8*": [9, 9, 23, 53, 53, 67, 67, 73, 110, 110, 125, 131, 131, 194, 206], "ζ = 3/2": [10, 10, 25, 53, 53, 72, 73, 73, 110, 110, 125, 130, 130, 194, 207]}}, "density_of_states": {"bin_width_cm-1": 20, "percent_of_modes": [2, 5, 9, 20, 15, 20, 9, 7, 5, 4, 0], "percent_imaginary": 2.5}, "mean_frequency_cm-1": null, "zero_point_energy_meV_per_atom": null, "vibrational_entropy_J_per_K_mol_atoms": null, "isochoric_heat_capacity_J_per_K_mol_atoms": null}, "measured": ["Measured: highest zone-centre phonon 198.3 cm⁻¹ (powder, 295 K, Raman scattering)."], "structure": {"cell": {"a": 4.048, "c": 29.965}, "sites": [["As", "6c", 0, 0, 0.3949], ["Te", "3a", 0, 0, 0], ["Te", "6c", 0, 0, 0.2188]], "relaxed_in": "r²SCAN+rVV10", "starting_structure": "a calculated one from the Materials Project"}, "ground_state": {"method": "r²SCAN+rVV10", "program": "our DFT code", "energy_above_hull_meV_per_atom": 17, "magnetic_order": "none"}, "notes_on_the_results": {"notes": ["There are imaginary modes at 4 of the 8 wavevectors that were calculated. The lowest calculated mode is 25i cm⁻¹ at q = (1/2, 0, 1/2). It has 90% of its kinetic energy on As and 10% on Te, and moves the atoms mostly along c. As moves furthest. So the crystal would probably distort at 0 K, unless zero-point motion prevents it. Heat can make such a structure stable, which harmonic phonons can't show.", "The optical frequencies at Γ are without the shift of the longitudinal modes, which takes none above the highest.", "The sums over the modes don't count as values, since they need every mode to be real. With every imaginary mode, which is 2.5% of all, taken as a real one of the same size, the sums over the zone give a mean frequency of 95 cm⁻¹, a zero-point energy of 17.7 meV per atom, and at 298 K an entropy of 48.2 and a heat capacity of 24.4 J/(K·mol of atoms).", "The remaining notes are on the crystal's structure and ground state.", "The crystal lies 17 meV per atom above another structure of this formula, a measured one (COD 9017478) in space group C2/m, whose strongest bonds, judged by their lengths, form chains.", "In r²SCAN+rVV10, a gap as narrow as this crystal's is often half the real one, or less."]}, "run_times": {"this_property": ["Our DFT code, r²SCAN+rVV10 single point (5 atoms, 512 k-points): 13 s on 4 vCPUs (AMD EPYC).", "Our DFT code, r²SCAN+rVV10 single point, 39 runs: from 13 s (5 atoms, 512 k-points) to 2.0 min (20 atoms, 128 k-points) on 16 vCPUs (AMD EPYC), summing to 28 min.", "Our DFT code, r²SCAN DFPT permittivity and Born charges with their ground state (5 atoms, 338 k-points, 800-point k-mesh for the density and further k-points of its own for the field's response): 65 s on 16 vCPUs (Intel Xeon).", "phonopy, phonon spectrum and thermal properties from given force constants (5 atoms): 2 s on 4 vCPUs (Intel Xeon).", "phonopy, phonon density of states from given force constants (5 atoms): 1 s on 4 vCPUs (Intel Xeon).", "phonopy, phonon dispersion from given force constants (5 atoms): 1 s on 4 vCPUs (Intel Xeon).", "Together these used 7.9 vCPU-hours."]}}